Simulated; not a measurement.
{"formula": "Y2Rh2Ir3B4", "space_group": "Fmmm", "property": "optical response and colour of a metal", "method": {"name": "r²SCAN", "program": "dft", "known_error": "In our tests on 21 metals, its reflectance near 633 nm missed the measured one by 4 percentage points in the median, but by 19 to 28 in copper, TiN and AuAl₂, and in an earlier test by 38 in VN."}, "notes": ["The spectrum is that of independent particles, without local fields or spin–orbit coupling. The free electrons' damping isn't calculated, but taken as 0.1 eV. The transitions between bands are smeared by 0.1 eV, and their lifetimes, which would smooth peaks and dips, are left out.", "A reflectance is a flat surface's at normal incidence, and the colour is that of its mirror reflection in daylight. They and ε are means over polarisations. The film is free-standing and has that mean ε, and the sunlight is AM1.5G. The sphere is far smaller than the wavelength, and a value for a range is a mean over photon energy.", "The lowest plasmon is taken as the first energy at which ε₁ rises through zero with an ε₂ under 2, or under 5 if that zero is sharp. The strongest peak of energy loss can lie far higher. Over 8 eV ε₁ often grazes zero, so the plasmon can be many eV wide, and another zero could have counted. Its energy hasn't been tested against measurement."], "structure": {"cell": {"a": 5.437, "b": 9.741, "c": 11.353}, "sites": [["Y", "8i", 0, 0, 0.3592], ["Rh", "8e", 0.25, 0.25, 0], ["Ir", "4a", 0, 0, 0], ["Ir", "8f", 0.25, 0.25, 0.25], ["B", "16m", 0, 0.1541, 0.1341]], "relaxed_in": "r²SCAN", "starting_structure": "a calculated one from the Open Quantum Materials Database"}, "values": {"unscreened_plasma_energy_of_free_electrons_eV": 3.21, "least_unscreened_plasma_energy_over_polarisations_eV": 2.74, "polarisation_of_plasmon_and_onset": "along b", "lowest_plasmon_eV": 17.36, "interband_onset_eV": null, "reflectance_percent": {"450 nm": 43, "550 nm": 52, "633 nm": 54, "650 nm": 54}, "permittivity_at_633_nm": {"ε1": 3.7, "ε2": 24}, "interband_ε2": {"0.5 eV": 19, "0.75 eV": 18, "1 eV": 24, "1.25 eV": 29, "1.5 eV": 24, "2 eV": 24, "3 eV": 11, "5 eV": 9.5}, "colour_CIELAB": {"L*": 77, "a*": -1, "b*": 9, "C*": 9}, "sunlight_absorbed_by_an_opaque_piece_percent": 49, "daylight_through_a_10_nm_film_percent": 24, "width_of_hyperbolic_range_eV": 0.0, "absorption_of_a_small_sphere_in_water_um2_per_um3": {"400 to 700 nm": 15, "700 to 1350 nm": 4.4}, "mean_interband_ε2_from_800_to_2500_nm": 23}, "ground_state": {"method": "r²SCAN", "program": "dft", "energy_above_hull_meV_per_atom": 0, "magnetic_order": "none"}, "notes_on_the_results": {"notes": ["The free electrons' plasma energy is 3.21 eV (2.7 along a, 3.8 along b and 3.1 along c). The plasmon is given for light polarised along b, where the crystal conducts best. That polarisation's ε₁ first rises through zero at 0.81 eV, but with an ε₂ of 15 that is too damped to count as a plasmon. The lowest zero that is sharp, or has little loss, is the plasmon at 17.36 eV.", "Up to 8 eV, the mean ε₂ of the transitions between bands has a local peak of 30 at 1.2 eV. For light polarised along b, the ε₂ of the transitions between bands is already over 1 at 0.3 eV, the lowest energy that is looked at, so no onset is given. A clear window, in which it stays under 1 just above the plasmon, is looked for only where the plasmon lies under 5 eV.", "At 633 nm, by axis, ε is 4.2 + 16i along a, 2.7 + 24i along b and 4.0 + 34i along c. Depending on the polarisation, it reflects 46% along a, 55% along b and 60% along c, a contrast of 14 points.", "The absorption of a small sphere of it in water has no strong, clear peak between 0.5 and 5 eV, but rises to 40 μm² per μm³ by 5 eV. The sphere's plasmon needs ε₁ near −3.5 and a small ε₂.", "From 6.25 eV to 8 eV, the highest that is looked at, ε₁ is negative for one polarisation and positive for another, and that is the widest of several such stretches. But to count as hyperbolic it has to be larger in size than ε₂ in both, and no such range is 0.05 eV wide. Within that stretch it comes nearest at 7.56 eV, where ε is 0.16 + 6.2i along a, 1.2 + 7.5i along b and −1.1 + 7.0i along c."]}, "run_times": {"this_property": ["r²SCAN single point with independent-particle optics (11 atoms, 8×8×8 k-mesh, 144 bands, k·p interpolation between the k-points): 2.6 min on 4 vCPUs (AMD EPYC)."]}}